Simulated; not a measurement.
{"formula": "Ba8As5", "space_group": "C2/m", "property": "magnetic moments under pressure", "method": {"name": "r²SCAN+rVV10, from cells of slightly less and more volume with the shape and atoms relaxed, at 0 K", "program": "dft", "known_error": "In our tests of r²SCAN on three strongly magnetic metals, the net moment's fall with pressure was within 12% of the measured one in two of them, but three times too small in YFe₂, and in 29 crystals whose d ln m/d ln V was 1 or more, another meta-GGA found no magnetic order in half, and typically differed by a factor of two in the rest."}, "caution": "Some of these results are doubtful; see the notes after them.", "values": {"log_moment_slope_with_log_volume": -0.56, "hydrostatic_bulk_modulus_GPa": 14.4}, "structure": {"cell": {"a": 15.309, "b": 9.575, "c": 10.891, "beta": 130.82}, "sites": [["Ba", "4i", 0.004, 0, 0.6992], ["Ba", "4i", 0.4623, 0, 0.6659], ["Ba", "8j", 0.2228, 0.2172, 0.1684], ["As", "2a", 0, 0, 0], ["As", "4h", 0, 0.2629, 0.5], ["As", "4i", 0.2868, 0, -0.0027]], "relaxed_in": "r²SCAN+rVV10", "starting_structure": "a calculated one from the Alexandria database"}, "ground_state": {"method": "r²SCAN+rVV10", "program": "dft", "energy_above_hull_meV_per_atom": 123, "magnetic_order": "ferromagnetic", "kind_of_order_is_decided_in_this_method": false}, "notes_on_the_results": {"notes": ["With 2% less and more volume (steps of 0.02 in ln V), and the shape and atoms relaxed, in the same magnetic order, the pressure changes by +0.28 and −0.30 GPa, which is a bulk modulus of 14.4 GPa. Each 1% of volume changes a by 0.66%, b by 0.01% and c by 0.83%, and the angles too.", "The integral of the spin density's size, which is 0.07 μB per atom, changes by +1.16% when squeezed and by −1.06% when stretched, so d ln m/d ln V is −0.56. The net moment changes by +0.009 and −0.009 μB per formula unit.", "Its elastic constants didn't settle whether the structure is mechanically stable, and these results are for it with its symmetry kept.", "The remaining notes are on the crystal's structure and ground state.", "The magnetic order is undecided, since a rougher run with opposed spins, which are slight within the atomic spheres, ended near or below parallel spins and wasn't followed up. DFT often gives a metal weak moments that the real one lacks, so this one's may not be real."]}, "run_times": {"this_property": ["r²SCAN+rVV10 relaxation in a fixed cell, 9 runs (13 atoms, 160 k-points, spin-polarised): from 51 s (3 steps) to 2.9 min (4 steps) on 16 vCPUs, summing to 16 min."]}}